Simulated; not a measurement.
{"formula": "RbTl2UCl6", "space_group": "R3", "property": "orbital make-up of the electronic states", "method": {"name": "r²SCAN+U (U = 1 eV on uranium), with Löwdin's projections of the states", "program": "dft", "known_error": "We haven't tested it with a U on an f shell, and without a U another choice of orbitals often changes a share by 10 to 60% of itself, and typically moves a centre by 0.1 eV, or by 0.3 for an early metal's d and 0.7 for a metal's p."}, "notes": ["The DFT code projects the states on free atoms' orbitals, made orthogonal by Löwdin's method, and our own script averages over energy, so counts and shares are approximate.", "A shell's centre is the mean energy of the middle 80% of its filled states, over all its element's atoms, and its marks are the means around their 10% and 90% points. Its count includes its share of the bonds, so a formally empty shell has one too.", "Energies are from the valence-band top, and states are counted down to −12 eV, or −17 for Rb 4p, Tl 6s, Tl 6p, U 6d and Cl 3p. A shell may have gaps between its marks, so its centre is a mean and needn't be a level. Weight in a distant band can pull a mark far out, and the centre too.", "The U lowers the filled states of the shell that it acts on and raises the empty ones, so these figures depend on its size.", "In reality the 5f states of U are much changed by spin–orbit coupling and by correlation, which are left out, so their figures are only a rough guide.", "The shares of the highest filled and the lowest empty state are means over any states that are degenerate with them. Those within 0.3 eV can differ, since a flatter band nearby can outweigh that state.", "The rest of the states lies in shells that aren't named, such as most elements' outer s, or in no orbital, as between the atoms. Most metals' empty p shells aren't projected on, so their neighbours' counts and shares take in part of that weight.", "The d shell of U is wide enough to take in part of the neighbours' states, so its weight in the filled states can be too high.", "These states are calculated without spin–orbit coupling, which would split Rb 4p and Tl 6p.", "The remaining notes are on the crystal's structure and ground state.", "The ground state's moments on uranium are the spins alone, without the orbital moments that spin–orbit coupling brings. The real moments on uranium, and their order, may be quite different, or they may vanish.", "In our tests on UO₂, CeO₂ and CeF₃, the gap in r²SCAN+U was about 1 to 3 eV too narrow (against the measured gaps in Chen and Kaltsoyannis, J. Phys. Chem. C 126, 11426, 2022; Lukens et al., Chemical Science, 2023; and Itoh et al., Journal of Luminescence, 2009).", "With spin–orbit coupling a gap in r²SCAN+U is usually too narrow, so it needn't be nearer the real one than the gap without.", "r²SCAN+U can choose the wrong magnetic order, or give one to a crystal that really has none."], "caution": "The crystal's structure or ground state is in some doubt; see the notes after the results.", "values": {"filled_shells": {"Rb 4p": {"electrons_per_atom": 6.0, "centre_eV": -11.42, "lower_mark_eV": -11.5, "upper_mark_eV": -11.4}, "Tl 6s": {"electrons_per_atom": 2.0, "centre_eV": -5.32, "lower_mark_eV": -6.5, "upper_mark_eV": -2.8}, "Tl 6p": {"electrons_per_atom": 0.6, "centre_eV": null, "lower_mark_eV": null, "upper_mark_eV": -3.6}, "U 6d": {"electrons_per_atom": 1.6, "centre_eV": null, "lower_mark_eV": null, "upper_mark_eV": -3.8}, "U 5f": {"electrons_per_atom": 3.2, "centre_eV": -0.07, "lower_mark_eV": -2.1, "upper_mark_eV": 0.0}, "Cl 3p": {"electrons_per_atom": 5.5, "centre_eV": -4.01, "lower_mark_eV": -5.0, "upper_mark_eV": -3.2}}, "shares_within_0.3_eV_of_the_valence_band_top_percent": {"U 5f": 96, "Cl 3p": 3}, "shares_within_0.3_eV_of_the_conduction_band_bottom_percent": {"Tl 6p": 63, "U 5f": 11, "U 6d": 9, "Cl 3p": 5, "the rest": 11}, "shares_of_the_highest_filled_state_percent": {"U 5f": 94, "Cl 3p": 5}, "shares_of_the_lowest_empty_state_percent": {"Tl 6p": 72, "Cl 3p": 4, "U 6d": 4, "U 5f": 3, "the rest": 17}, "other_spins_edge_below_the_valence_band_top_eV": 2.56, "other_spins_edge_above_the_conduction_band_bottom_eV": 0.04, "top_and_bottom_have_opposite_spins": false}, "structure": {"cell": {"a": 7.968, "c": 19.894}, "sites": [["Rb", "3a", 0, 0, 0], ["Tl", "3a", 0, 0, 0.212], ["Tl", "3a", 0, 0, 0.7219], ["U", "3a", 0, 0, 0.5104], ["Cl", "9b", 0.0047, 0.7348, 0.6006], ["Cl", "9b", 0.0614, 0.3439, 0.1068]], "relaxed_in": "r²SCAN+U (U = 1 eV on uranium)", "starting_structure": "a calculated one from the Alexandria database"}, "ground_state": {"method": "r²SCAN+U", "program": "dft", "energy_above_hull_meV_per_atom": 42, "magnetic_order": "ferromagnetic", "kind_of_order_is_decided_in_this_method": false}, "notes_on_the_results": {"notes": ["Part of Tl 6p lies far down, among the s bands, which pull its lower mark down to −16.1 eV, and can pull its centre too, which comes out at −5.98 eV, so neither is given as a value.", "Part of U 6d lies far down, among the s bands, which pull its lower mark down to −16.3 eV, and can pull its centre too, which comes out at −6.63 eV, so neither is given as a value.", "The highest energy at which Rb 4p holds most of the states is −11.38 eV, and the next band begins 4.75 eV above that.", "The remaining notes are on the crystal's structure and ground state.", "The magnetic order is undecided, since the lowest states are too close to rank with confidence. The spins lie 8.0 Å or more apart and hardly couple, so they would be paramagnetic at all but the lowest temperatures.", "The electrons with a U may settle in several states, and this is the lowest that a search found in this cell."]}, "run_times": {"this_property": ["r²SCAN+U single point with density of states (10 atoms, 4×4×4 k-mesh, 9×9×9 k-mesh for the density of states, spin-polarised): 2.0 min on 16 vCPUs (Intel Xeon)."]}}